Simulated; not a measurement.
{"formula": "U3Pt3Sn4", "space_group": "I-43d", "property": "a calculation that gave no result", "of": {"calculation": "small strains"}, "method": {"name": "small strains, for the crystal as relaxed in r²SCAN", "program": "The DFT code for the ground state"}, "notes": ["The remaining notes are on the crystal's structure and ground state.", "A partly filled 5f shell has several states in r²SCAN, and a calculation can end in one that is up to 0.1 eV per atom above the lowest, with another gap and another ranking of the magnetic orders. In our tests, r²SCAN's volumes for metals with moments on uranium ran from 4% too small to 7% too large.", "DFT can miss strong correlation in the 5f bands of uranium, so the real states at the Fermi level may be quite different.", "r²SCAN can give a metal moments that are too large, or that the real one lacks, and can choose the wrong order."], "caution": "The crystal's structure or ground state is in some doubt; see the notes after the results.", "structure": {"cell": {"a": 9.802}, "sites": [["U", "12a", 0.375, 0, 0.25], ["Pt", "12b", 0.875, 0, 0.25], ["Sn", "16c", 0.0848, 0.0848, 0.0848]], "relaxed_in": "r²SCAN", "starting_structure": "a calculated one from the Materials Project"}, "ground_state": {"method": "r²SCAN", "program": "dft", "energy_above_hull_meV_per_atom": 16, "magnetic_order": "antiferromagnetic"}, "notes_on_the_results": {"notes": ["A strained cell's electrons did not reach self-consistency.", "The remaining notes are on the crystal's structure and ground state.", "The ground state's moments on uranium are the spins alone, without the orbital moments that spin–orbit coupling brings. The real moments on uranium, and their order, may be quite different, and in many such metals they vanish.", "A distortion to a lower symmetry strains the crystal by up to 0.2% and shifts atoms by up to 0.02 Å, which is averaged out in the structure that is given."]}, "run_times": {"this_calculation": ["r²SCAN relaxation in a fixed cell for the elastic constants, with its SCF unconverged, 6 runs (20 atoms, 6×6×6 k-mesh, spin-polarised): 1.8 to 3.8 min each on one H100 GPU, summing to 15 min.", "r²SCAN relaxation in a fixed cell for the elastic constants, with its SCF unconverged, 7 runs (20 atoms, 6×6×6 k-mesh, spin-polarised): 24 min to 2.1 h each on 16 vCPUs, summing to 7.6 h.", "r²SCAN relaxation in a fixed cell for the elastic constants, 2 runs (20 atoms, 6×6×6 k-mesh, spin-polarised): 2.7 h (6 steps) and 2.9 h (8 steps) on 16 vCPUs.", "Together these used 211 vCPU-hours and 15 min of an H100."]}}